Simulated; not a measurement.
{"material": "amorphous SiO₂/largely crystalline HfO₂ with an oxide layer of 75% Ga and 25% Tl", "family": "dipole layers between amorphous silica and largely crystalline hafnia", "design": {"dopant": "Tl", "codopant": "Ga", "share": 75}, "added_cations_1e14_per_cm2": {"Ga": 5.44, "Tl": 1.81}, "method": "Learned potentials made this structure. NEP89 quenched the two films, and PET-MAD relaxed them, and then, with every mass set to 25 u, melted the middle of the stack at 5000 K, held it at 3200 K for 4.5 ps, cooled it to 1400 K in 9 ps and then to 100 K, and relaxed it. r²SCAN at 500 eV (PAW, Γ point, dipole correction) then relaxed it for up to 12 steps, towards 0.12 eV/Å. Atoms tagged 0 stayed where the potentials put them, and those tagged 2 moved as one body. The undoped stacks' and crystalline oxides' values were calculated beforehand in the DFT code, with the same PAW files. A threshold shift is the vacuum step of a blank, which is the same stack with a layer of HfO₂, less this stack's.", "check_against_measurements": "This method missed its check: for six elements, differences between mean shifts were 0.32 V off, where 0.25 was allowed and predicting no change gives 0.44. That supports a large change's direction, and not its size. The other quantities are unchecked. No measured shift was compared for Ga. No measured shift was compared for Tl.", "limits": "There is no silicon channel, gate metal or fixed charge, and the layer was put at the interface by hand. The potentials have no explicit long-range electrostatics. PET-MAD's energies favour large dipoles more than r²SCAN's do, so it probably exaggerates differences between layers. The slab's free faces can set its gap. The melt's height is fixed by an assumed volume for each oxide, which the added thickness mostly repeats.", "note": "This is one small glass. Its step scatters from glass to glass by 0.6 to 1.2 V, depending on the layer, so only the mean of many is a prediction. A state's shares are as the DFT code divides it among the atoms, and another division would give other shares.", "zero_of_the_shifts": "The blank only adds HfO₂ to HfO₂, which should shift nothing, yet its vacuum step lies 0.26 ± 0.05 V from that of the stack with no layer, for an unknown cause. So the zero of these shifts is unsure by about that much, and those from the blank were mostly more negative than the measured ones.", "threshold_shift_of_all_cells_V": {"mean": -0.435, "standard_error": 0.077, "cells": 125, "mean_from_the_stack_with_no_layer": -0.174}, "r2SCAN": {"vacuum_step_hafnia_less_silica_eV": -1.124, "slab_gap_eV": 3.503, "highest_filled_state_shares": {"O": 0.69, "Si": 0.01, "Hf": 0.04, "Tl": 0.25, "Ga": 0.01}, "lowest_empty_state_shares": {"O": 0.54, "Si": 0.06, "Hf": 0.06, "Tl": 0.03, "Ga": 0.32}, "threshold_shift_V": 0.156, "largest_force_left_eV_per_angstrom": 0.09, "dopants": {"Ga": {"effective_coordination_number": 3.84, "oxygen_bond_angstrom": 1.86, "share_of_its_oxygens_on_Si": 0.32, "share_of_its_oxygens_on_Hf": 0.53}, "Tl": {"effective_coordination_number": 2.38, "oxygen_bond_angstrom": 2.534, "share_of_its_oxygens_on_Si": 0.4, "share_of_its_oxygens_on_Hf": 0.6}}, "Si_O_Si_bridges": 45, "oxygens_on_one_Si": 7, "O_O_bonds": 0}, "structure_from_the_learned_potentials": {"cell_angstrom": [10.5, 10.5, 29.0], "elements": "O O O Si O O Si O O Si Si Si O O Si Si O Si O Si O Si Si Si O O Si O Si O O O Si Si O O Si O O Si O O Si O O O O O O O O O O Si O Si Si O O Si O O O O O O O O Si O O O O Hf Hf O O O O O O O O Hf Hf O O Hf O O O Hf O O O O Hf Hf O O O O Hf O Hf O O O Hf O Hf Hf O O O O O Hf Hf Hf O O O Hf Hf O O Hf O Hf O O O Hf O Hf O O O O Hf O Hf O O O Tl Ga O O Tl O Ga Ga O Ga O O O Ga O Ga", "tags": "011011110011110001000010000011011101011110111101000011001110011110001010212112212221211212111111112222111222212212111221122122111222221121122211111111111111111111", "positions_angstrom": [[9.99, 1.163, 5.49], [7.082, 1.107, 11.136], [1.071, 8.549, 11.384], [6.334, 0.602, 7.28], [10.209, 8.06, 9.395], [2.706, 8.748, 16.042], [1.292, 0.987, 14.958], [2.366, 0.402, 11.566], [8.33, 4.993, 7.982], [7.31, 4.896, 9.247], [0.095, 1.477, 9.357], [4.396, 8.728, 9.953], [7.929, 9.072, 10.566], [0.708, 2.27, 10.702], [10.016, 8.405, 7.871], [2.273, 7.023, 7.1], [2.165, 5.665, 6.202], [7.872, 7.478, 11.012], [5.89, 4.426, 8.566], [10.462, 2.546, 6.279], [2.137, 4.033, 8.271], [7.879, 7.685, 6.057], [4.123, 3.907, 12.066], [8.198, 4.75, 6.366], [9.816, 9.944, 7.37], [5.176, 10.099, 6.728], [4.969, 8.501, 6.95], [7.59, 0.715, 6.261], [6.876, 2.746, 11.37], [7.369, 6.362, 9.933], [8.616, 7.689, 7.494], [5.198, 2.65, 11.32], [1.652, 1.832, 12.023], [0.273, 7.281, 10.686], [2.608, 6.528, 8.625], [7.617, 3.69, 10.301], [9.007, 10.452, 6.045], [4.86, 3.521, 13.651], [3.291, 4.516, 10.604], [7.796, 0.093, 10.015], [6.87, 5.316, 14.081], [3.49, 7.952, 6.505], [5.224, 6.907, 12.366], [9.376, 7.051, 11.535], [9.117, 0.967, 9.773], [5.644, 0.104, 13.511], [8.546, 9.016, 5.293], [0.849, 1.47, 13.412], [6.987, 0.029, 8.645], [0.841, 7.789, 7.149], [8.214, 6.169, 5.523], [1.482, 3.083, 5.918], [4.44, 7.649, 11.146], [6.42, 3.769, 14.058], [6.249, 7.796, 6.212], [5.566, 3.624, 7.167], [2.309, 5.175, 9.524], [5.058, 10.108, 10.448], [0.955, 0.101, 9.387], [2.477, 4.132, 6.686], [10.492, 2.224, 7.862], [7.335, 3.088, 12.847], [2.777, 2.928, 12.393], [2.865, 9.069, 9.617], [1.849, 3.97, 18.251], [5.664, 2.043, 7.48], [4.088, 3.887, 6.539], [4.992, 8.235, 8.539], [1.772, 9.78, 10.526], [6.736, 4.058, 6.119], [1.003, 5.858, 10.39], [9.41, 3.754, 5.936], [3.496, 0.449, 21.693], [8.737, 0.528, 19.539], [2.083, 5.706, 22.178], [7.277, 3.77, 18.146], [2.679, 6.085, 13.887], [8.704, 2.208, 23.658], [8.706, 9.203, 23.659], [2.286, 5.74, 20.031], [0.968, 0.457, 21.893], [6.219, 3.958, 21.893], [0.646, 9.207, 23.705], [0.827, 2.139, 18.077], [10.0, 0.456, 23.285], [10.171, 7.772, 18.068], [7.457, 8.205, 14.962], [2.084, 9.206, 22.178], [9.947, 5.596, 19.439], [8.705, 5.708, 23.66], [5.347, 9.463, 16.185], [8.844, 3.886, 19.533], [7.49, 2.177, 20.043], [10.023, 2.248, 19.715], [7.471, 5.657, 19.937], [2.396, 9.313, 20.161], [3.588, 7.643, 19.659], [6.136, 5.579, 18.11], [8.748, 7.451, 21.701], [3.454, 9.204, 23.651], [8.748, 0.452, 21.702], [0.646, 2.207, 23.706], [3.308, 6.87, 15.477], [4.792, 9.206, 19.131], [1.1, 5.957, 18.28], [6.22, 0.459, 21.893], [3.495, 3.953, 21.695], [0.967, 3.956, 21.89], [4.748, 7.456, 23.28], [7.909, 5.712, 16.676], [7.336, 9.207, 22.186], [2.082, 2.207, 22.178], [8.096, 9.179, 20.072], [5.894, 2.206, 23.706], [4.721, 5.98, 19.448], [0.901, 2.113, 16.061], [7.163, 0.388, 18.188], [4.747, 0.455, 23.278], [10.0, 3.956, 23.284], [0.987, 9.237, 17.303], [2.248, 2.12, 19.896], [0.969, 7.456, 21.892], [6.221, 7.458, 21.895], [3.448, 3.94, 19.529], [4.748, 3.956, 23.279], [5.894, 5.706, 23.707], [4.754, 2.14, 19.973], [5.973, 2.16, 18.453], [6.981, 7.631, 18.213], [7.334, 2.207, 22.185], [3.453, 2.204, 23.648], [3.455, 5.708, 23.65], [0.648, 5.705, 23.705], [10.0, 7.455, 23.284], [2.902, 0.793, 14.941], [8.639, 7.341, 19.401], [3.497, 7.452, 21.693], [9.707, 3.508, 17.551], [2.227, 7.651, 18.248], [8.745, 3.955, 21.702], [7.335, 5.707, 22.187], [5.894, 9.208, 23.706], [3.495, 0.464, 19.506], [10.201, 0.162, 18.222], [2.18, 0.305, 17.859], [0.496, 10.119, 15.503], [9.872, 8.045, 14.263], [3.707, 10.411, 16.293], [4.539, 0.959, 17.687], [4.887, 7.59, 13.846], [0.857, 4.716, 14.367], [6.796, 7.402, 12.198], [8.279, 3.916, 16.464], [6.841, 6.545, 15.385], [4.817, 3.879, 18.045], [6.194, 9.301, 17.862], [5.186, 6.318, 16.396], [5.021, 5.339, 12.08], [7.006, 3.085, 15.451], [5.951, 9.1, 14.437], [1.699, 5.996, 16.376], [5.228, 0.618, 11.892]]}, "structure_after_r2SCAN": {"cell_angstrom": [10.5, 10.5, 29.0], "elements": "O O O Si O O Si O O Si Si Si O O Si Si O Si O Si O Si Si Si O O Si O Si O O O Si Si O O Si O O Si O O Si O O O O O O O O O O Si O Si Si O O Si O O O O O O O O Si O O O O Hf Hf O O O O O O O O Hf Hf O O Hf O O O Hf O O O O Hf Hf O O O O Hf O Hf O O O Hf O Hf Hf O O O O O Hf Hf Hf O O O Hf Hf O O Hf O Hf O O O Hf O Hf O O O O Hf O Hf O O O Tl Ga O O Tl O Ga Ga O Ga O O O Ga O Ga", "tags": "011011110011110001000010000011011101011110111101000011001110011110001010212112212221211212111111112222111222212212111221122122111222221121122211111111111111111111", "positions_angstrom": [[9.99, 1.163, 5.49], [6.974, 1.129, 11.117], [1.082, 8.588, 11.377], [6.334, 0.602, 7.28], [10.192, 8.099, 9.402], [2.245, 8.884, 15.716], [0.787, 1.1, 14.688], [2.395, 0.506, 11.469], [8.33, 4.993, 7.982], [7.31, 4.896, 9.247], [0.023, 1.501, 9.334], [4.321, 8.794, 9.878], [7.92, 9.117, 10.568], [0.7, 2.378, 10.555], [10.016, 8.405, 7.871], [2.273, 7.023, 7.1], [2.165, 5.665, 6.202], [7.841, 7.52, 10.97], [5.89, 4.426, 8.566], [10.462, 2.546, 6.279], [2.137, 4.033, 8.271], [7.879, 7.685, 6.057], [3.999, 3.99, 11.99], [8.198, 4.75, 6.366], [9.816, 9.944, 7.37], [5.176, 10.099, 6.728], [4.969, 8.501, 6.95], [7.59, 0.715, 6.261], [6.746, 2.732, 11.323], [7.388, 6.375, 9.9], [8.616, 7.689, 7.494], [5.046, 2.697, 11.232], [1.54, 1.914, 11.902], [0.244, 7.33, 10.7], [2.608, 6.528, 8.625], [7.56, 3.684, 10.3], [9.007, 10.452, 6.045], [4.655, 3.672, 13.565], [3.187, 4.566, 10.59], [7.738, 0.142, 10.042], [6.745, 5.403, 14.011], [3.49, 7.952, 6.505], [5.136, 6.944, 12.219], [9.338, 7.105, 11.537], [9.05, 1.04, 9.789], [5.109, 0.275, 13.335], [8.546, 9.016, 5.293], [0.503, 1.525, 13.093], [6.987, 0.029, 8.645], [0.841, 7.789, 7.149], [8.214, 6.169, 5.523], [1.482, 3.083, 5.918], [4.316, 7.721, 11.065], [6.221, 3.873, 13.952], [6.249, 7.796, 6.212], [5.566, 3.624, 7.167], [2.227, 5.197, 9.498], [4.963, 10.192, 10.329], [0.848, 0.113, 9.417], [2.477, 4.132, 6.686], [10.492, 2.224, 7.862], [7.139, 3.141, 12.8], [2.655, 2.977, 12.336], [2.792, 9.127, 9.512], [1.499, 4.086, 17.809], [5.664, 2.043, 7.48], [4.088, 3.887, 6.539], [4.992, 8.235, 8.539], [1.738, 9.812, 10.489], [6.736, 4.058, 6.119], [0.929, 5.892, 10.351], [9.41, 3.754, 5.936], [2.943, 0.624, 21.295], [8.227, 0.703, 19.152], [1.53, 5.881, 21.78], [6.884, 3.952, 17.827], [2.433, 6.223, 13.509], [8.151, 2.382, 23.259], [8.153, 9.378, 23.26], [1.714, 5.859, 19.629], [0.415, 0.631, 21.494], [5.666, 4.132, 21.495], [0.094, 9.382, 23.306], [0.38, 2.304, 17.729], [9.447, 0.63, 22.887], [9.582, 7.953, 17.613], [7.063, 8.431, 14.825], [1.532, 9.381, 21.78], [9.454, 5.87, 19.206], [8.152, 5.882, 23.262], [4.844, 9.58, 15.896], [8.372, 4.155, 19.212], [6.976, 2.343, 19.672], [9.48, 2.472, 19.212], [6.943, 5.845, 19.579], [1.813, 9.47, 19.733], [2.98, 7.777, 19.256], [5.643, 5.744, 17.814], [8.195, 7.625, 21.302], [2.901, 9.378, 23.253], [8.195, 0.626, 21.303], [0.093, 2.382, 23.307], [2.824, 6.987, 15.182], [4.212, 9.355, 18.78], [0.514, 5.938, 17.839], [5.667, 0.633, 21.494], [2.942, 4.128, 21.296], [0.414, 4.131, 21.492], [4.195, 7.631, 22.881], [7.406, 6.026, 16.504], [6.783, 9.382, 21.787], [1.53, 2.382, 21.779], [7.583, 9.365, 19.68], [5.341, 2.381, 23.308], [4.155, 6.109, 19.11], [0.254, 2.239, 15.721], [6.675, 0.55, 17.809], [4.194, 0.63, 22.88], [9.447, 4.13, 22.886], [0.492, 9.367, 16.998], [1.711, 2.279, 19.526], [0.416, 7.63, 21.493], [5.668, 7.632, 21.496], [3.008, 4.131, 19.151], [4.195, 4.13, 22.88], [5.342, 5.88, 23.308], [4.245, 2.332, 19.577], [5.516, 2.345, 18.071], [6.378, 7.823, 17.936], [6.782, 2.382, 21.786], [2.9, 2.379, 23.25], [2.902, 5.882, 23.251], [0.095, 5.88, 23.306], [9.447, 7.63, 22.886], [2.401, 1.008, 14.707], [8.117, 7.542, 18.991], [2.944, 7.626, 21.295], [9.465, 4.138, 17.225], [1.63, 7.691, 17.843], [8.192, 4.129, 21.303], [6.782, 5.882, 21.788], [5.341, 9.383, 23.308], [2.989, 0.636, 19.129], [9.747, 0.308, 17.917], [1.696, 0.494, 17.485], [0.023, 10.222, 15.19], [9.389, 7.948, 14.326], [3.23, 10.549, 15.97], [4.075, 1.116, 17.342], [4.753, 7.606, 13.692], [0.566, 4.803, 13.79], [6.705, 7.449, 12.099], [7.919, 4.276, 16.215], [6.307, 6.778, 15.121], [4.4, 4.053, 17.672], [5.66, 9.484, 17.567], [4.67, 6.451, 16.108], [4.995, 5.376, 11.918], [6.728, 3.187, 15.352], [5.59, 9.309, 14.214], [1.173, 6.096, 15.927], [4.713, 0.783, 11.707]]}, "run_times": ["melt and quench of 2 cells with the learned potential PET-MAD, 64 runs (162 atoms): 3,101 to 7,456 s each on 4 vCPUs (AMD EPYC, Intel Xeon).", "r²SCAN relaxation, 126 runs (162 atoms): 112 to 1,014 s each on 16 vCPUs (AMD EPYC, Intel Xeon).", "HSE06 single point, 4 runs (162 atoms): 435 to 557 s each on 16 vCPUs (AMD EPYC)."]}